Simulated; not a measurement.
{"material": "amorphous SiO₂/largely crystalline HfO₂ with an oxide layer of 50% Ta and 50% Y", "family": "dipole layers between amorphous silica and largely crystalline hafnia", "design": {"dopant": "Y", "codopant": "Ta", "share": 50}, "added_cations_1e14_per_cm2": {"Ta": 3.63, "Y": 3.63}, "method": "Learned potentials made this structure. NEP89 quenched the two films, and PET-MAD relaxed them, and then, with every mass set to 25 u, melted the middle of the stack at 5000 K, held it at 3200 K for 4.5 ps, cooled it to 1400 K in 9 ps and then to 100 K, and relaxed it. r²SCAN at 500 eV (PAW, Γ point, dipole correction) then relaxed it for up to 12 steps, towards 0.12 eV/Å. Atoms tagged 0 stayed where the potentials put them, and those tagged 2 moved as one body. The undoped stacks' and crystalline oxides' values were calculated beforehand in the DFT code, with the same PAW files. A threshold shift is the vacuum step of a blank, which is the same stack with a layer of HfO₂, less this stack's.", "check_against_measurements": "This method missed its check: for six elements, differences between mean shifts were 0.32 V off, where 0.25 was allowed and predicting no change gives 0.44. That supports a large change's direction, and not its size. The other quantities are unchecked. Measured with Y alone, in other stacks: −0.14 V for 0.1 nm of its oxide, and −0.22 V for 0.7 nm (Zheng et al., IEEE Transactions on Electron Devices, 2022).", "limits": "There is no silicon channel, gate metal or fixed charge, and the layer was put at the interface by hand. The potentials have no explicit long-range electrostatics. PET-MAD's energies favour large dipoles more than r²SCAN's do, so it probably exaggerates differences between layers. The slab's free faces can set its gap. The melt's height is fixed by an assumed volume for each oxide, which the added thickness mostly repeats.", "note": "This is one small glass. Its step scatters from glass to glass by 0.6 to 1.2 V, depending on the layer, so only the mean of many is a prediction. A state's shares are as the DFT code divides it among the atoms, and another division would give other shares.", "zero_of_the_shifts": "The blank only adds HfO₂ to HfO₂, which should shift nothing, yet its vacuum step lies 0.26 ± 0.05 V from that of the stack with no layer, for an unknown cause. So the zero of these shifts is unsure by about that much, and those from the blank were mostly more negative than the measured ones. This layer's mean shift is negative from the blank and positive from the stack with no layer, so the calculation doesn't show which way it moves a threshold.", "threshold_shift_of_all_cells_V": {"mean": -0.255, "standard_error": 0.076, "cells": 125, "mean_from_the_stack_with_no_layer": 0.014}, "r2SCAN": {"vacuum_step_hafnia_less_silica_eV": -1.655, "slab_gap_eV": 4.131, "highest_filled_state_shares": {"O": 0.95, "Si": 0.0, "Hf": 0.04, "Ta": 0.01, "Y": 0.0}, "lowest_empty_state_shares": {"O": 0.42, "Si": 0.0, "Hf": 0.52, "Ta": 0.06, "Y": 0.0}, "threshold_shift_V": -0.169, "largest_force_left_eV_per_angstrom": 0.073, "dopants": {"Ta": {"effective_coordination_number": 4.84, "oxygen_bond_angstrom": 1.926, "share_of_its_oxygens_on_Si": 0.26, "share_of_its_oxygens_on_Hf": 0.53}, "Y": {"effective_coordination_number": 4.89, "oxygen_bond_angstrom": 2.249, "share_of_its_oxygens_on_Si": 0.44, "share_of_its_oxygens_on_Hf": 0.38}}, "Si_O_Si_bridges": 43, "oxygens_on_one_Si": 10, "O_O_bonds": 0}, "structure_from_the_learned_potentials": {"cell_angstrom": [10.5, 10.5, 30.0], "elements": "O Si O O O O O O Si Si O O O Si O O O Si O O Si O O O Si Si O Si Si Si Si O O O O O O Si Si O Si O Si O O O O O Si Si O O O Si O O O Si O O Si O Si O O Si Si O O O O O Hf O O O Hf O O O O O O O O O Hf O Hf O O O O O O O Hf O O O O O Hf O Hf O O O Hf O Hf Hf Hf O O O Hf O Hf Hf O O O Hf Hf O Hf O Hf O O Hf O O O Hf O Hf Hf Hf O Hf O O O O O O Ta Ta O O Y O O O O O Ta Y O O Ta O Y O Y O", "tags": "110000110001111101010001101100011000100010010101110001001001010101101000212111222211222212122122111221111212222212121111211221222122111112122111111111111111111111111111", "positions_angstrom": [[0.933, 0.828, 13.151], [0.774, 1.124, 9.542], [7.84, 9.416, 5.952], [8.157, 5.403, 7.742], [1.144, 0.239, 6.199], [3.814, 4.537, 5.94], [7.451, 9.018, 10.366], [6.586, 0.949, 10.099], [5.002, 1.686, 6.475], [2.759, 5.348, 6.902], [5.724, 2.92, 5.729], [5.174, 2.906, 12.927], [4.947, 9.47, 10.636], [4.618, 8.895, 12.136], [7.919, 4.176, 11.992], [5.802, 5.589, 12.817], [7.448, 3.324, 9.25], [8.987, 5.3, 11.518], [1.737, 1.59, 8.321], [4.018, 7.394, 12.022], [8.158, 5.497, 6.114], [0.932, 2.723, 6.001], [3.029, 6.828, 6.321], [9.469, 4.908, 10.035], [10.075, 4.827, 14.142], [9.995, 9.21, 9.005], [9.933, 8.538, 10.47], [1.515, 1.37, 11.761], [6.322, 9.556, 6.518], [4.019, 7.942, 6.937], [8.679, 4.283, 8.792], [5.332, 5.831, 10.27], [8.177, 6.688, 11.316], [1.177, 5.092, 6.801], [6.14, 9.698, 8.136], [0.122, 8.522, 5.956], [7.523, 10.279, 14.488], [4.744, 5.787, 8.799], [5.435, 4.437, 6.183], [9.903, 0.354, 9.054], [4.668, 5.93, 11.758], [5.652, 0.36, 5.858], [0.051, 3.935, 6.579], [8.381, 4.649, 17.13], [9.838, 3.474, 7.974], [4.96, 2.991, 10.331], [8.956, 8.503, 7.992], [1.684, 0.208, 10.589], [7.461, 8.777, 13.912], [6.135, 2.356, 9.399], [4.578, 7.365, 8.373], [5.369, 8.294, 6.105], [9.338, 4.465, 5.625], [8.55, 8.238, 11.253], [8.583, 6.984, 5.714], [2.973, 9.179, 6.846], [0.487, 2.23, 10.745], [1.333, 9.26, 6.803], [5.412, 1.902, 8.02], [2.905, 2.178, 11.954], [9.041, 8.372, 6.37], [3.748, 9.95, 12.986], [1.845, 1.586, 6.702], [8.652, 8.74, 12.784], [5.596, 4.886, 7.746], [4.114, 3.196, 11.71], [6.253, 9.885, 9.751], [3.397, 1.702, 6.292], [10.276, 9.893, 15.187], [3.217, 5.222, 8.485], [0.969, 8.95, 8.36], [6.674, 5.241, 5.485], [6.475, 7.767, 24.089], [9.039, 3.899, 19.55], [10.431, 6.028, 24.462], [3.598, 4.501, 19.186], [10.164, 7.797, 20.193], [4.623, 0.626, 15.536], [2.373, 9.524, 24.51], [5.178, 9.516, 24.459], [2.692, 4.269, 22.686], [10.472, 4.28, 22.499], [4.645, 10.388, 18.248], [4.224, 2.443, 20.685], [2.374, 6.018, 24.503], [7.947, 0.77, 22.698], [6.473, 0.767, 24.086], [7.619, 9.52, 24.515], [0.241, 4.509, 20.319], [10.478, 0.771, 22.502], [6.599, 3.895, 19.002], [10.423, 2.531, 24.453], [2.697, 0.769, 22.694], [3.574, 4.725, 11.788], [5.228, 7.761, 22.5], [7.95, 7.774, 22.704], [3.085, 9.168, 17.541], [1.046, 2.626, 20.57], [7.864, 7.92, 19.562], [5.221, 4.266, 22.493], [2.367, 2.523, 24.504], [9.57, 1.702, 16.586], [4.922, 0.516, 20.23], [1.324, 9.05, 20.665], [2.565, 2.816, 19.068], [10.48, 7.785, 22.51], [6.629, 1.215, 18.921], [7.944, 4.275, 22.692], [3.812, 6.018, 22.976], [7.614, 2.52, 24.504], [9.062, 6.024, 22.988], [1.224, 4.272, 24.082], [8.111, 2.674, 18.135], [5.227, 0.763, 22.498], [9.3, 9.617, 20.937], [5.176, 6.012, 24.454], [5.823, 7.797, 20.409], [1.125, 4.119, 18.43], [2.756, 7.643, 20.228], [7.986, 5.715, 19.061], [5.172, 2.519, 24.451], [6.054, 4.758, 15.282], [3.943, 9.386, 20.919], [1.23, 7.774, 24.092], [1.224, 0.773, 24.087], [4.078, 6.239, 20.962], [3.813, 9.52, 22.981], [7.619, 6.017, 24.513], [9.057, 2.524, 22.979], [4.425, 7.897, 18.973], [10.429, 9.532, 24.473], [3.808, 2.52, 22.974], [6.459, 9.76, 20.564], [9.241, 6.033, 20.911], [7.45, 7.53, 14.938], [8.058, 10.016, 19.28], [6.54, 5.932, 20.513], [6.47, 4.268, 24.081], [0.555, 0.461, 20.307], [9.066, 9.524, 22.993], [2.698, 7.772, 22.697], [5.158, 4.414, 20.293], [9.86, 6.537, 18.503], [1.252, 6.304, 20.466], [10.351, 3.264, 14.129], [3.893, 2.471, 17.53], [6.044, 8.905, 13.0], [7.396, 2.294, 13.849], [5.287, 1.378, 17.117], [7.337, 5.857, 16.01], [3.147, 8.485, 15.779], [2.317, 0.75, 19.36], [5.72, 0.77, 13.72], [1.656, 10.449, 16.817], [6.724, 6.544, 17.6], [8.405, 4.982, 14.428], [10.172, 5.45, 12.607], [10.305, 9.477, 18.714], [6.806, 4.062, 13.533], [9.399, 1.383, 14.267], [0.327, 5.703, 15.257], [6.798, 2.306, 16.586], [10.055, 10.42, 16.969], [1.958, 7.706, 18.309], [0.985, 5.957, 17.266], [8.239, 9.905, 17.292], [2.064, 9.948, 14.627], [9.326, 1.23, 19.246]]}, "structure_after_r2SCAN": {"cell_angstrom": [10.5, 10.5, 30.0], "elements": "O Si O O O O O O Si Si O O O Si O O O Si O O Si O O O Si Si O Si Si Si Si O O O O O O Si Si O Si O Si O O O O O Si Si O O O Si O O O Si O O Si O Si O O Si Si O O O O O Hf O O O Hf O O O O O O O O O Hf O Hf O O O O O O O Hf O O O O O Hf O Hf O O O Hf O Hf Hf Hf O O O Hf O Hf Hf O O O Hf Hf O Hf O Hf O O Hf O O O Hf O Hf Hf Hf O Hf O O O O O O Ta Ta O O Y O O O O O Ta Y O O Ta O Y O Y O", "tags": "110000110001111101010001101100011000100010010101110001001001010101101000212111222211222212122122111221111212222212121111211221222122111112122111111111111111111111111111", "positions_angstrom": [[0.957, 0.922, 13.155], [0.771, 1.132, 9.541], [7.84, 9.416, 5.952], [8.157, 5.403, 7.742], [1.144, 0.239, 6.199], [3.814, 4.537, 5.94], [7.496, 9.087, 10.362], [6.573, 0.974, 10.107], [5.002, 1.686, 6.475], [2.759, 5.348, 6.902], [5.724, 2.92, 5.729], [5.188, 2.961, 12.922], [4.972, 9.476, 10.63], [4.648, 8.944, 12.143], [7.906, 4.225, 12.008], [5.81, 5.639, 12.82], [7.448, 3.324, 9.25], [8.961, 5.344, 11.505], [1.737, 1.59, 8.321], [4.044, 7.445, 12.036], [8.158, 5.497, 6.114], [0.932, 2.723, 6.001], [3.029, 6.828, 6.321], [9.456, 4.918, 10.037], [10.069, 4.932, 14.135], [9.995, 9.21, 9.005], [9.96, 8.533, 10.467], [1.526, 1.422, 11.743], [6.322, 9.556, 6.518], [4.019, 7.942, 6.937], [8.679, 4.283, 8.792], [5.327, 5.853, 10.272], [8.146, 6.724, 11.273], [1.177, 5.092, 6.801], [6.14, 9.698, 8.136], [0.122, 8.522, 5.956], [7.579, 10.339, 14.46], [4.744, 5.787, 8.799], [5.435, 4.437, 6.183], [9.903, 0.354, 9.054], [4.672, 5.977, 11.761], [5.652, 0.36, 5.858], [0.051, 3.935, 6.579], [8.443, 4.798, 17.149], [9.838, 3.474, 7.974], [4.965, 3.04, 10.321], [8.956, 8.503, 7.992], [1.684, 0.233, 10.598], [7.502, 8.835, 13.898], [6.127, 2.372, 9.395], [4.578, 7.365, 8.373], [5.369, 8.294, 6.105], [9.338, 4.465, 5.625], [8.565, 8.264, 11.24], [8.583, 6.984, 5.714], [2.973, 9.179, 6.846], [0.488, 2.259, 10.724], [1.333, 9.26, 6.803], [5.412, 1.902, 8.02], [2.921, 2.224, 11.919], [9.041, 8.372, 6.37], [3.804, 10.033, 12.98], [1.845, 1.586, 6.702], [8.687, 8.746, 12.775], [5.596, 4.886, 7.746], [4.128, 3.249, 11.706], [6.266, 9.908, 9.745], [3.397, 1.702, 6.292], [10.39, 10.052, 15.239], [3.217, 5.222, 8.485], [0.969, 8.95, 8.36], [6.674, 5.241, 5.485], [6.512, 7.937, 24.119], [9.087, 4.083, 19.564], [10.469, 6.198, 24.492], [3.654, 4.707, 19.217], [10.181, 7.974, 20.232], [4.683, 0.833, 15.513], [2.411, 9.694, 24.539], [5.216, 9.686, 24.488], [2.729, 4.439, 22.715], [10.51, 4.45, 22.529], [4.705, 10.517, 18.186], [4.283, 2.656, 20.723], [2.411, 6.188, 24.533], [7.985, 0.94, 22.728], [6.511, 0.937, 24.115], [7.657, 9.691, 24.545], [0.275, 4.675, 20.351], [10.516, 0.941, 22.532], [6.65, 4.065, 19.049], [10.461, 2.702, 24.483], [2.735, 0.939, 22.724], [3.576, 4.773, 11.803], [5.266, 7.931, 22.53], [7.988, 7.944, 22.734], [3.258, 9.17, 17.468], [1.078, 2.778, 20.581], [7.906, 8.113, 19.592], [5.258, 4.436, 22.522], [2.405, 2.693, 24.534], [9.693, 1.847, 16.65], [4.775, 0.677, 20.179], [1.377, 9.205, 20.681], [2.652, 3.026, 19.128], [10.518, 7.955, 22.539], [6.646, 1.394, 18.88], [7.982, 4.445, 22.722], [3.849, 6.188, 23.006], [7.652, 2.69, 24.534], [9.1, 6.194, 23.018], [1.261, 4.443, 24.112], [8.147, 2.832, 18.183], [5.264, 0.933, 22.527], [9.336, 9.803, 20.969], [5.214, 6.182, 24.484], [5.846, 8.004, 20.449], [1.175, 4.286, 18.475], [2.785, 7.778, 20.205], [8.018, 5.896, 19.08], [5.21, 2.689, 24.481], [6.061, 4.851, 15.301], [3.988, 9.478, 20.944], [1.267, 7.944, 24.122], [1.262, 0.943, 24.117], [4.112, 6.425, 20.988], [3.851, 9.69, 23.011], [7.657, 6.187, 24.543], [9.095, 2.694, 23.009], [4.487, 8.042, 18.961], [10.467, 9.702, 24.503], [3.846, 2.69, 23.004], [6.415, 9.967, 20.498], [9.269, 6.202, 20.939], [7.493, 7.61, 14.945], [8.074, 10.197, 19.312], [6.578, 6.132, 20.532], [6.507, 4.438, 24.11], [0.633, 0.619, 20.371], [9.104, 9.694, 23.023], [2.736, 7.942, 22.727], [5.218, 4.604, 20.331], [9.885, 6.724, 18.529], [1.269, 6.478, 20.476], [10.386, 3.375, 14.145], [3.966, 2.621, 17.599], [6.081, 8.951, 12.998], [7.426, 2.358, 13.845], [5.359, 1.545, 17.122], [7.354, 5.952, 16.021], [3.294, 8.605, 15.67], [2.572, 0.944, 19.595], [5.773, 0.829, 13.691], [1.796, 10.499, 16.898], [6.746, 6.663, 17.601], [8.402, 5.057, 14.43], [10.144, 5.528, 12.59], [10.404, 9.673, 18.773], [6.804, 4.127, 13.559], [9.44, 1.498, 14.317], [0.306, 5.842, 15.233], [6.892, 2.46, 16.587], [10.175, 10.572, 17.025], [2.043, 7.783, 18.251], [0.956, 6.074, 17.254], [8.352, 10.068, 17.324], [2.17, 10.129, 14.651], [9.36, 1.4, 19.328]]}, "run_times": ["melt and quench of 2 cells with the learned potential PET-MAD, 64 runs (168 atoms): 2,266 to 6,217 s each on 4 vCPUs (AMD EPYC, Intel Xeon).", "r²SCAN relaxation, 128 runs (168 atoms): 132 to 744 s each on 16 vCPUs (AMD EPYC, Intel Xeon).", "HSE06 single point, 4 runs (168 atoms): 416 to 631 s each on 16 vCPUs (AMD EPYC)."]}